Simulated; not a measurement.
{"formula": "CaFe2Ga", "space_group": "Pmma", "property": "magnetic moments under pressure", "method": {"name": "r²SCAN, from cells of slightly less and more volume with the shape and atoms relaxed, at 0 K", "program": "dft", "known_error": "In our tests of r²SCAN on three strongly magnetic metals, the net moment's fall with pressure was within 12% of the measured one in two of them, but three times too small in YFe₂, and in 29 crystals whose d ln m/d ln V was 1 or more, another meta-GGA found no magnetic order in half, and typically differed by a factor of two in the rest."}, "notes": ["The remaining notes are on the crystal's structure and ground state.", "r²SCAN puts the magnetic metals Cr, Fe and Co too low in energy beside many of their compounds, so one that has been made can seem unstable, most of all where that element is among its competing phases.", "r²SCAN can give a metal moments that are too large, or that the real one lacks, and can choose the wrong order."], "caution": "Some of these results are doubtful; see the notes after them.", "structure": {"cell": {"a": 5.15, "b": 3.928, "c": 7.098}, "sites": [["Ca", "2e", 0.25, 0, 0.3268], ["Fe", "2b", 0, 0.5, 0], ["Fe", "2e", 0.25, 0, 0.9079], ["Ga", "2f", 0.25, 0.5, 0.6886]], "relaxed_in": "r²SCAN", "starting_structure": "a calculated one from the Alexandria database"}, "values": {"log_moment_slope_with_log_volume": 0.68, "hydrostatic_bulk_modulus_GPa": 55.7}, "ground_state": {"method": "r²SCAN", "program": "dft", "energy_above_hull_meV_per_atom": 139, "magnetic_order": "ferromagnetic"}, "notes_on_the_results": {"notes": ["With 2% less and more volume (steps of 0.02 in ln V), and the shape and atoms relaxed, in the same magnetic order, the pressure changes by +1.09 and −1.13 GPa, which is a bulk modulus of 55.7 GPa. Each 1% of volume changes a by 0.49%, b by 0.08% and c by 0.42%.", "The integral of the spin density's size, which is 1.52 μB per atom, changes by −1.50% when squeezed and by +1.23% when stretched, so d ln m/d ln V is 0.68. The net moment changes by −0.093 and +0.070 μB per formula unit.", "Its elastic constants didn't settle whether the structure is mechanically stable, and these results are for it with its symmetry kept."]}, "run_times": {"this_property": ["r²SCAN relaxation in a fixed cell, 8 runs (8 atoms, 630 k-points, spin-polarised): from 17 s (2 steps) to 43 s (4 steps) on 16 vCPUs (Intel Xeon), summing to 4.2 min."]}}